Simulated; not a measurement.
{"formula": "MnAl2O4", "space_group": "Fd-3m", "property": "the elastic constants, and the bulk, shear and Young's moduli", "method": {"name": "small strains, starting from the crystal as relaxed in BEEF-vdW", "program": "VASP 6.6.1", "run_in": "BEEF-vdW", "as_run": ["VASP strained the relaxed crystal, in BEEF-vdW."], "in_general": "The cell is strained slightly along each independent direction, its atoms are relaxed, and the elastic constants are read from the stresses, in the ground state's own method and magnetic order. The moduli are Hill's means for a dense polycrystal at 0 K. They say how a perfect crystal gives at first, and nothing of when it yields or breaks. Our DFT code, VASP or ABINIT gives the forces and stresses, and our own scripts fit the constants to them. Outside our DFT code they also relax the atoms, and they correct VASP's stress for its cutoff."}, "notes": ["VASP strained the relaxed crystal, in BEEF-vdW."], "values": {"bulk_modulus_in_GPa": 176, "shear_modulus_in_GPa": 76, "Young's_modulus_in_GPa": 200}, "structure": {"origin_choice": 2, "cell": {"a": 8.293}, "sites": [["Mn", "8a", 0.125, 0.125, 0.125], ["Al", "16d", 0.5, 0.5, 0.5], ["O", "32e", 0.2664, 0.2664, 0.2664]], "relaxed_in": "BEEF-vdW", "starting_structure": "a calculated one from the Materials Project"}, "notes_on_the_results": {"notes": ["Elastic constants in GPa (atoms relaxed under strains of about 1%): C₁₁ = 247, C₁₂ = 141, C₄₄ = 96.9.", "A polycrystal, by Hill's mean: bulk modulus 176 GPa, shear modulus 76.2 GPa, Young's modulus 200 GPa, Poisson's ratio 0.31."]}, "run_times": {"this_calculation": ["The learned potential PET-OMat, finite-difference Hessian to precondition DFT's relaxation, 3 runs (14 atoms): 10 to 11 s each on 4 vCPUs (AMD EPYC), summing to 32 s.", "VASP, BEEF-vdW relaxation in a fixed cell for the elastic constants, 3 runs (14 atoms, 5×5×5 k-mesh, spin-polarised): from 3.7 min (2 steps) to 7.5 min (3 steps) on 16 vCPUs (AMD EPYC), summing to 17 min.", "Together these used 4.5 vCPU-hours."]}}